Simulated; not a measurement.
{"formula": "UFeGe", "space_group": "P2_1/m", "property": "magnetic ground state among collinear orders", "method": {"name": "r²SCAN", "program": "dft", "known_error": "On compounds of Ce, Yb and the actinides in our tests, it told rightly whether a magnet has a net moment or is an antiferromagnet in 29 of 41, and gave moments to 30 of 43 that have no magnetic order."}, "notes": ["The moments are spins alone, and a site's is that within a sphere whose radius is about 0.4 of its atom's shortest bond.", "A label such as U1 counts that element's sites, in the structure's order.", "The values with spin–orbit coupling rest on a further run, with no atom moved and the spins started along c. All the others leave it out.", "A partly filled 5f shell has several states in r²SCAN, and a calculation can end in one that is up to 0.1 eV per atom above the lowest, with another gap and another ranking of the magnetic orders. In our tests, r²SCAN's volumes for metals with moments on uranium ran from 4% too small to 7% too large.", "The moments on uranium are the spins alone, without the orbital moment, which opposes the spin and is usually as large or larger. The real moments on uranium, and their order, may be quite different, and in many such metals they vanish.", "DFT can miss strong correlation in the 5f bands of uranium, so the real states at the Fermi level may be quite different.", "r²SCAN can give a metal moments that are too large, or that the real one lacks, and can choose the wrong order."], "caution": "Some of these results are doubtful; see the notes after them.", "structure": {"cell": {"a": 6.89, "b": 4.445, "c": 7.06, "beta": 93.71}, "sites": [["U", "2e", 0.1893, 0.25, 0.4816], ["U", "2e", 0.2787, 0.25, 0.9664], ["Fe", "2e", 0.5408, 0.25, 0.6505], ["Fe", "2e", 0.9713, 0.25, 0.2654], ["Ge", "2e", 0.5994, 0.25, 0.2938], ["Ge", "2e", 0.8781, 0.25, 0.8045]], "relaxed_in": "r²SCAN", "starting_structure": "a calculated one from the Materials Project"}, "values": {"magnetic_order": "antiferromagnetic", "kind_of_order_is_decided_in_this_method": false, "net_moment_μB_per_formula_unit": 0.0, "site_moments_μB": {"U1": [1.09, -1.09], "U2": [2.29, -2.29], "Fe1": [2.21, -2.21], "Fe2": [0.9, -0.9]}, "with_spin_orbit": {"sizes_of_spin_moments_μB": {"U": {"from": 0.93, "to": 2.12}, "Fe": {"from": 0.81, "to": 2.18}}}, "without_it_on_the_same_k_points": {"sizes_of_spin_moments_μB": {"U": {"from": 1.09, "to": 2.29}, "Fe": {"from": 0.9, "to": 2.21}}}, "list_of_orders": [{"order": "spins opposed in all of the Fe2–U1 pairs at 2.06 Å, all of the Fe1–U1 pairs at 3.05 Å, all of the Fe2–U1 pairs at 3.12 Å, all of the Fe2–U2 pairs at 3.13 Å and none of the Fe1–Fe2 pairs at 4.15 Å", "energy_meV_per_magnetic_atom": 0}, {"order": "the ground state's order (spins opposed in all of the Fe2–U1 pairs at 2.06 Å, half of the Fe1–U1 pairs at 3.05 Å, half of the Fe2–U1 pairs at 3.12 Å, all of the Fe2–U2 pairs at 3.13 Å and all of the Fe1–Fe2 pairs at 4.15 Å)", "energy_meV_per_magnetic_atom": 6.4}, {"order": "spins opposed in all of the Fe2–U1 pairs at 2.06 Å, half of the Fe1–U1 pairs at 3.05 Å, half of the Fe2–U1 pairs at 3.12 Å, all of the Fe2–U2 pairs at 3.13 Å and none of the Fe1–Fe2 pairs at 4.15 Å", "energy_meV_per_magnetic_atom": 7.6}]}, "measured": ["Measurements find no magnetic order, down to 0.4 K, by heat capacity, on a pressed powder (Adamska et al., Journal of Alloys and Compounds, 2011)."], "ground_state": {"method": "r²SCAN", "program": "dft", "energy_above_hull_meV_per_atom": 0}, "notes_on_the_results": {"notes": ["By their coarse meshes of k-points, the list's energies can be several meV off.", "The magnetic order is undecided, since the lowest states are too close to rank with confidence. One of them has a net moment of 0.8 μB per formula unit, and the values are for another. Spins are opposed in all of the Fe2–U1 pairs at 2.07 Å and in all of the Fe1–U1 pairs at 2.63 Å.", "This is the lowest state found from 53 collinear starts. The list's distances and energies, per U or Fe atom, are from rougher runs with fewer k-points, on the structure relaxed from parallel spins. With the two compared states relaxed and with the full k-points, this state lies 1.5 meV per U or Fe atom below the state that parallel spins led to. The order that is lowest in the list ends 1.4 meV per U or Fe atom above this one. Some spins of a parallel start turned over by themselves, so there is no relaxed parallel state to compare with. One of the rougher runs did end with its spins parallel on U2 and Fe1 with U1 opposed (0.4 to 2.0 μB on Fe), at +72 on the list's scale. The list leaves out further states, from +17.4 up.", "In its magnetic order, a distortion strains the crystal by up to 1.3% and shifts atoms by up to 0.05 Å, which is averaged out in the structure that is given."]}}